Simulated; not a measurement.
{"formula": "Eu3Re2O10", "space_group": "C2/m", "property": "relaxed structure and formation energy", "method": {"name": "r²SCAN", "program": "dft", "known_error": "On oxides and halides in our tests, it missed measured formation enthalpies by 0.07 eV per atom and volumes by 1% on average. Its competing phases and elements may have used any of our builds. Put on one zero, their energies agreed within 0.13 meV per atom in nine of ten, but about one magnetic run in fifty ended in another state."}, "notes": ["A learned potential took the relaxation's first steps, and DFT finished it. No distortion of lower symmetry was looked for, except any that an order of spins or orbitals brings, so the crystal may be unstable against one.", "The values with spin–orbit coupling rest on a further run, with no atom moved and the spins started along c. All the others leave it out.", "The hull is built from a list of measured and predicted phases of these elements, in the same method. Most of those were relaxed by a learned potential and then loosely by DFT, which in a few left the potential's cell as it was.", "In our tests the cohesive energies of 22 transition metals missed by 0.4 eV per atom on average, and a compound carries its elements' errors in proportion.", "A label such as Eu1 counts that element's sites, in the structure's order.", "The formation energy is relative to distorted bcc Eu (antiferromagnetic in r²SCAN), hcp Re and O₂ molecules.", "Our list of phases has no other structure of this formula, so none was compared.", "r²SCAN can make the volume of a compound of divalent Eu 5% too small. It also binds trivalent Eu too weakly, by about 0.6 eV for each Eu atom beyond its usual error, in our test against measurement.", "r²SCAN can choose the wrong magnetic order in a metal."], "caution": "Some of these results are doubtful; see the notes after them.", "values": {"formation_energy_eV_per_atom": -2.548, "energy_above_hull_meV_per_atom": 32, "cohesive_energy_eV_per_atom": 5.88, "band_gap_eV": 0.0, "states_at_fermi_level_per_eV_per_atom": 0.84, "unenhanced_sommerfeld_coefficient_mJ_per_K2_per_mol_of_atoms": 1.98, "density_g_per_cm3": 8.52, "volume_Å3_per_atom": 12.83, "magnetic_order": "ferromagnetic", "kind_of_order_is_decided_in_this_method": false, "net_moment_μB_per_formula_unit": 19.0, "formation_energy_with_spin_orbit_eV_per_atom": -2.549, "band_gap_with_spin_orbit_eV": 0.0, "states_at_fermi_level_with_spin_orbit_per_eV_per_atom": 0.85, "dimensions_of_bonding": 3, "is_polar": false, "nearest_neighbours_Å": {"Re–O": 1.83, "Eu–O": 2.35}, "neighbours": {"Eu1": "8 O (2 at 2.39, 4 at 2.46 and 2 at 2.52 Å) [EuO₈ cube]", "Eu2": "8 O at 2.35 to 2.79 Å [2 more O at 3.15 Å]", "Re": "6 O at 1.83 to 2.06 Å and 1 Re at 2.60 Å [ReO₆ octahedron, uneven bonds, angles 83 to 99°]", "O1": "1 Re at 1.89 Å and 3 Eu (1 at 2.39 and 2 at 2.43 Å)", "O2": "1 Re at 1.98 Å and 2 Eu at 2.35 Å", "O3": "2 Re at 1.96 and 2.06 Å (81° apart) and 1 Eu at 2.52 Å", "O4": "1 Re at 1.83 Å and 3 Eu (1 at 2.46, 1 at 2.63 and 1 at 2.79 Å)"}, "shortest_distances_of_other_pairs_Å": {"Eu–Re": 3.42, "Eu–Eu": 3.73}, "lowest_mixture_of_other_formulas": [{"formula": "Eu2ReO6", "space_group": "P2_12_12_1", "share_of_atoms": 0.6, "formation_energy_eV_per_atom": -2.679, "structure_is_by_analogy": true}, {"formula": "EuReO4", "space_group": "Cmcm", "share_of_atoms": 0.4, "formation_energy_eV_per_atom": -2.432, "structure_is_by_analogy": true}], "energy_above_that_mixture_meV_per_atom": 32}, "structure": {"cell": {"a": 7.737, "b": 7.656, "c": 7.1, "beta": 113.7}, "sites": [["Eu", "2a", 0, 0, 0], ["Eu", "4h", 0, 0.2563, 0.5], ["Re", "4i", 0.3615, 0, 0.8189], ["O", "4i", 0.0947, 0, 0.7188], ["O", "4i", 0.328, 0, 0.5279], ["O", "4i", 0.3498, 0, 0.089], ["O", "8j", 0.1276, 0.2631, 0.2088]], "relaxed_in": "r²SCAN", "before_relaxation": {"source": "a guess, made by putting other elements into another crystal's structure, and relaxing or resizing it with learned potentials", "space_group": "C2/m", "cell": {"a": 7.762, "b": 7.724, "c": 7.073, "beta": 114.4}, "sites": [["Eu", "2a", 0, 0, 0], ["Eu", "4h", 0, 0.2566, 0.5], ["Re", "4i", 0.3602, 0, 0.8163], ["O", "4i", 0.0907, 0, 0.7177], ["O", "4i", 0.3294, 0, 0.5258], ["O", "4i", 0.3507, 0, 0.0915], ["O", "8j", 0.1319, 0.2625, 0.2121]]}}, "notes_on_the_results": {"notes": ["The states at the Fermi level are averaged over about 0.1 eV. Its bands overlap so little that this average may be what gives it most of them, so they and the Sommerfeld coefficient are only rough.", "Through its 8 O, Eu1 shares edges with 4 Eu and 2 Re, and corners with 4 Eu and 6 Re. Through its 8 O, Eu2 shares edges with 6 Eu and 4 Re, and corners with 2 Eu. Through its 6 O, Re shares edges with 5 Eu and 1 Re, and corners with 3 Eu.", "The relaxed crystal is itself among the listed phases, one built by analogy with a form of Pr₃Re₂O₁₀.", "Its Eu has a moment of about 6 μB, which marks it as trivalent, or nearly so. The real trivalent ion has no moment in its ground state, since its orbital moment, which is left out here, cancels its spin. r²SCAN also puts its one empty majority-spin 4f level at or just above the Fermi level, which closes any real gap or makes it far too narrow.", "The magnetic order is undecided, since the lowest states are too close to rank with confidence.", "It has no gap, as the valence and conduction bands overlap, by at least 0.09 eV. r²SCAN puts europium's filled 4f states too high, which often closes a gap, and then makes its magnetic order unreliable. In that functional the crystal's electrons nearly fill whole bands, so the real one may well be a semiconductor."]}, "run_times": {"relaxation_and_ground_state": ["The learned potential PET-OMat, first guess at the structure, which DFT may not use (15 atoms): 11 s on 4 vCPUs (Intel Xeon).", "r²SCAN single point, 7 runs (15 atoms, spin-polarised): from 16 s (45 k-points) to 26 s (96 k-points, light settings) on 4 vCPUs (Intel Xeon), summing to 2.2 min.", "r²SCAN single point, 11 runs (spin-polarised): from 10 s (30 atoms, 48 k-points, light settings) to 63 s (15 atoms, 486 k-points) on 16 vCPUs, summing to 5.5 min.", "r²SCAN relaxation (15 atoms, 192 k-points, spin-polarised, 8 steps): 29 s on 16 vCPUs (Intel Xeon).", "r²SCAN single point with band energies, 2 runs (15 atoms, 486 k-points, spin-polarised): 35 s (bands at 27 k-points) and 66 s (bands at 320 k-points) on 16 vCPUs (Intel Xeon).", "r²SCAN single point with density of states (15 atoms, 96 k-points, 768-point k-mesh for the density of states, spin-polarised): 21 s on 16 vCPUs (Intel Xeon).", "r²SCAN+SOC single point with density of states (15 atoms, 96 k-points, 768-point k-mesh for the density of states): 1.8 min on 16 vCPUs (Intel Xeon).", "Together these used 2.8 vCPU-hours."]}}